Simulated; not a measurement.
{"formula": "Fe3Co", "space_group": "P4/nmm", "property": "orbital make-up of the electronic states", "method": {"name": "r²SCAN, with Löwdin's projections of the states", "program": "our DFT code", "known_error": "In our tests on 61 crystals, our DFT code and VASP agreed within 0.05 eV on a centre and 1 point on a share nine times in ten, but another choice of orbitals often changes a share by 10 to 60% of itself, and typically moves a centre by 0.1 eV, or by 0.3 for an early metal's d and 0.7 for a metal's p."}, "notes": ["Our DFT code projects the states on free atoms' orbitals, made orthogonal by Löwdin's method, and our own script averages over energy, so counts and shares are approximate.", "A shell's centre is the mean energy of the middle 80% of its filled states, over all its element's atoms, and its marks are the means around their 10% and 90% points. Its count includes its share of the bonds, so a formally empty shell has one too.", "Energies are from the Fermi level, and states are counted down to −12 eV. A shell may have gaps between its marks, so its centre is a mean and needn't be a level. Weight in a distant band can pull a mark far out, and the centre too.", "Densities of states are of both spins, and are converged to about 5%, except beside narrow peaks and in dips. Those at the Fermi level are averaged over about 0.1 eV, so beside a steep edge they take in its tail.", "The rest of the states lies in shells that aren't named, such as most elements' outer s, or in no orbital, as between the atoms. Most metals' empty p shells aren't projected on, so their neighbours' counts and shares take in part of that weight.", "The remaining notes are on the crystal's structure and ground state.", "r²SCAN can give a metal moments that are too large, or that the real one lacks, and can choose the wrong order."], "values": {"filled_shells": {"Fe 3d": {"electrons_per_atom": 6.7, "centre_eV": -2.67, "lower_mark_eV": -4.8, "upper_mark_eV": -0.9}, "Co 3d": {"electrons_per_atom": 7.8, "centre_eV": -2.69, "lower_mark_eV": -4.8, "upper_mark_eV": -1.2}}, "states_at_the_fermi_level_per_eV_per_atom": 0.38, "mean_states_per_eV_per_atom_in_ranges_from_the_fermi_level": {"−1.5 to 0 eV": 1.07, "−0.3 to 0 eV": 0.41, "0 to 0.3 eV": 0.32, "0 to 1.5 eV": 0.61}, "shares_at_the_fermi_level_percent": {"Fe 3d": 72, "Co 3d": 8, "the rest": 20}, "states_at_the_fermi_level_per_eV_per_atom_of_its_element": {"Fe 3d": 0.36, "Co 3d": 0.13}}, "structure": {"origin_choice": 2, "cell": {"a": 2.831, "c": 11.488}, "sites": [["Fe", "2c", 0.25, 0.25, 0.0622], ["Fe", "2c", 0.25, 0.25, 0.5653], ["Fe", "2c", 0.25, 0.25, 0.81], ["Co", "2c", 0.25, 0.25, 0.3133]], "relaxed_in": "r²SCAN", "starting_structure": "a calculated one from the Alexandria database"}, "ground_state": {"method": "r²SCAN", "program": "our DFT code", "energy_above_hull_meV_per_atom": 0, "magnetic_order": "ferromagnetic"}, "notes_on_the_results": {"notes": ["Within 1.5 eV of the Fermi level the density of states, per eV and atom and averaged over about 0.1 eV, is highest (2.07) at the lower end of that range. Within 1.5 eV of the Fermi level it is lowest (0.31) at +0.20 eV."]}, "run_times": {"this_property": ["Our DFT code, r²SCAN single point with density of states (8 atoms, 507 k-points, 3,174-point k-mesh for the density of states, spin-polarised): 30 s on 16 vCPUs (AMD EPYC)."]}}